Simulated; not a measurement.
{"formula": "V2(PO4)3", "space_group": "P-1", "property": "refractive index and optical absorption", "method": {"name": "r²SCAN+U by independent particles, moved to HSE06's gap, without excitons, local fields, phonons or spin–orbit coupling", "program": "dft", "known_error": "We have no test on magnets, and in our tests on 54 other crystals with direct gaps over 1.2 eV, it missed the refractive index measured below the gap by 3% on average."}, "notes": ["HSE06 can hold up moments and open a false gap in a compound that is really a metal, as many with one d electron or a mixed valence are.", "The onsets share the error of HSE06's gap. In our tests on seven magnetic oxides of Ti or V, HSE06's gap was 0.9 to 2.2 eV wider than the measured one.", "Coordinates of k are in the reciprocal axes of the conventional cell.", "The remaining notes are on the crystal's structure and ground state.", "r²SCAN+U can choose the wrong magnetic order, or give one to a crystal that really has none.", "A U can give moments to a compound with one d electron that really has none, as it does the metal SrVO₃, and VO₂, whose ions really pair.", "With a U, an order of the d orbitals can distort a crystal far more than it really does."], "caution": "Some of these results are doubtful; see the notes after them.", "values": {"refractive_index_at_long_wavelengths": 2.09, "electronic_permittivity": 4.38, "refractive_index_at_589_nm": 2.56, "refractive_index_at_589_nm_by_polarisation": {"at 37° from b": 2.37, "at 29° from c": 2.49, "at 59° from a": 2.81}, "birefringence_at_long_wavelengths": 0.077, "birefringence_at_589_nm": 0.445, "abbe_number": null, "onset_of_direct_absorption_at_1_per_μm_eV": 2.08, "onset_above_band_gap_eV": 0.02, "onset_of_direct_absorption_at_10_per_μm_eV": 2.39, "direct_absorption_at_589_nm_per_μm": 3.9, "efficiency_of_an_ideal_solar_cell_0.5_μm_thick_by_direct_absorption_percent": 19.9}, "structure": {"cell": {"a": 8.287, "b": 8.318, "c": 8.599, "alpha": 61.4, "beta": 61.51, "gamma": 60.28}, "sites": [["V", "2i", 0.1398, 0.1332, 0.0838], ["V", "2i", 0.3541, 0.3627, 0.4271], ["P", "2i", 0.0234, 0.4673, 0.2538], ["P", "2i", 0.2489, 0.9701, 0.751], ["P", "2i", 0.4684, 0.7507, 0.2512], ["O", "2i", 0.0087, 0.3636, 0.9224], ["O", "2i", 0.0917, 0.9044, 0.7712], ["O", "2i", 0.0993, 0.2742, 0.2169], ["O", "2i", 0.162, 0.5298, 0.5808], ["O", "2i", 0.1869, 0.4676, 0.2921], ["O", "2i", 0.1931, 0.9919, 0.9403], ["O", "2i", 0.2318, 0.1651, 0.5984], ["O", "2i", 0.2684, 0.9108, 0.235], ["O", "2i", 0.3735, 0.1846, 0.925], ["O", "2i", 0.4476, 0.8127, 0.7163], ["O", "2i", 0.4763, 0.5586, 0.2648], ["O", "2i", 0.488, 0.7434, 0.423]], "relaxed_in": "r²SCAN+U (U = 1 eV on V)", "starting_structure": "a calculated one from the Materials Project"}, "ground_state": {"method": "r²SCAN+U", "program": "dft", "energy_above_hull_meV_per_atom": 25, "magnetic_order": "ferromagnetic", "kind_of_order_is_decided_in_this_method": false}, "notes_on_the_results": {"notes": ["Every transition is moved up by 1.32 eV, which makes the least direct gap 2.08 eV, as in HSE06. That is also its band gap, to within 0.02 eV.", "The transition across r²SCAN+U's least direct gap, at the zone-boundary point k = (0, 0, 0.5), is forbidden or nearly so: its Kane energy 2|p|²/m is under 0.01 eV. The first transition at that point whose mean Kane energy is 1 eV or more lies 2.75 eV higher.", "The polarisations' onsets lie close together: their spread, from where one reaches 1 per μm to where all do, is 0.05 eV.", "Up to 9 eV, the mean ε₂, smoothed by 0.1 eV, has peaks of 1.5 at 2.3 eV, 6.1 at 3.8 eV and 2.3 at 7.5 eV.", "Light of 589 nm lies above the direct gap, so the index there is the real part of a complex one, which we haven't tested and which can change fast with the wavelength. The mean index doesn't rise from 656 nm to 486, where it is 2.30 and 2.21, so it has no Abbe number.", "Sunlight (AM1.5G) offers 13.2 mA/cm² above the band gap of 2.06 eV, of which a film 500 nm thick on a mirror, with no reflection at its front, absorbs 12.2. With only the radiative loss of a perfect absorber with that gap, a film's efficiency would be 19.9%. That is as uncertain as the absorption near the edge.", "The shift exceeds the gap that it corrects, so the strength of the absorption near the edge is uncertain. Where that absorption is strong, the index is uncertain too, even at long wavelengths. In a magnet one shift for all transitions is crude, and those within an ion's own shell, which colour many such crystals, are missing.", "The remaining notes are on the crystal's structure and ground state.", "The crystal's relaxation began in space group R-3c with 34 atoms in the primitive cell, and didn't keep that symmetry."]}, "run_times": {"this_property": ["HSE06 single point with band energies (34 atoms, 3×3×3 k-mesh, bands at 13 k-points, spin-polarised): 2.0 min on 32 vCPUs (AMD EPYC).", "r²SCAN+U single point with independent-particle optics (34 atoms, 5×5×5 k-mesh, 229 bands, k·p interpolation between the k-points, spin-polarised): 2.7 min on 16 vCPUs (AMD EPYC).", "r²SCAN+U single point with independent-particle optics (34 atoms, 5×5×5 k-mesh, 1 k-point for the optics, 63 empty bands, spin-polarised): 81 s on 16 vCPUs (AMD EPYC).", "Together these used 2.2 vCPU-hours."]}}